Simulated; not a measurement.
{"material": "amorphous Sn₅₄Zn₂₃Zr₁₄W₉ oxide", "nominal_atomic_percent": {"O": 65.03, "Sn": 18.88, "W": 3.15, "Zn": 8.04, "Zr": 4.9}, "how_its_cells_were_made": "The learned potential PET-MAD-S 1.6 cooled 6 melts of about 100 atoms (starting temperature 3400 to 3800 K) at 74 to 84 K/ps, with its pressure corrected to DFT's, to 45% of their starting temperature, and then to 300 K in a few ps. VASP, in r²SCAN+rVV10 without spin, then relaxed each glass's atoms and volume at 0 K. Springs kept the hot anions from pairing. So fast a quench leaves more disorder than a real glass has, and the composition may really crystallise or unmix.", "cell": "Number 6 of 6. One cell's values scatter about the glass's.", "atoms_in_the_cell": {"O": 65, "Sn": 19, "W": 3, "Zn": 8, "Zr": 5}, "structure": {"method": "A learned potential's quench, last relaxed in r²SCAN+rVV10 by our DFT code.", "cubic_cell_side_angstrom": 10.867, "positions_angstrom": {"O": [[5.91, 0.71, 3.18], [6.9, 6.28, 5.42], [4.61, 6.62, 3.67], [5.87, 4.33, 6.71], [7.26, 2.27, 8.55], [9.27, 0.35, 6.21], [3.69, 7.78, 0.78], [2.2, 6.37, 3.24], [10.6, 5.55, 4.22], [9.66, 8.27, 1.96], [8.33, 5.6, 0.31], [7.76, 10.26, 8.07], [7.78, 7.71, 7.47], [3.36, 3.87, 2.49], [4.89, 2.92, 9.12], [8.43, 3.17, 0.2], [8.88, 0.27, 1.47], [5.13, 0.35, 8.38], [0.91, 1.77, 0.24], [3.82, 0.8, 1.43], [6.11, 3.68, 3.49], [0.64, 3.13, 5.8], [3.38, 1.61, 4.12], [5.86, 2.67, 1.0], [3.46, 2.97, 10.84], [0.25, 6.07, 7.8], [10.43, 1.6, 4.03], [0.4, 4.33, 10.5], [4.4, 7.06, 6.24], [0.15, 6.23, 1.55], [9.9, 0.55, 9.57], [6.84, 9.29, 5.32], [1.49, 0.16, 2.69], [3.97, 10.4, 5.71], [6.54, 1.6, 5.84], [6.33, 5.21, 9.21], [9.57, 7.81, 10.19], [7.48, 6.26, 2.6], [1.7, 7.66, 5.23], [1.42, 10.48, 5.44], [6.57, 0.26, 10.75], [6.85, 8.21, 10.52], [5.35, 5.39, 0.96], [2.67, 9.14, 7.97], [9.69, 2.94, 8.48], [5.29, 8.11, 8.46], [8.81, 3.92, 2.68], [3.69, 2.0, 6.8], [4.16, 9.82, 10.41], [8.97, 3.85, 5.66], [1.56, 3.9, 8.12], [2.76, 0.89, 9.5], [1.53, 7.43, 9.84], [1.18, 9.92, 10.67], [1.42, 8.56, 2.04], [3.62, 9.59, 3.31], [10.31, 8.73, 7.4], [1.07, 0.64, 7.82], [9.24, 8.18, 4.75], [8.67, 5.35, 7.98], [6.94, 8.78, 2.47], [3.63, 5.98, 8.9], [2.68, 5.29, 0.31], [0.4, 3.52, 2.25], [2.92, 4.95, 5.48]], "Sn": [[4.72, 2.35, 2.67], [5.62, 2.44, 7.37], [1.92, 3.47, 1.03], [7.37, 7.64, 4.07], [3.21, 0.2, 7.6], [0.27, 8.03, 0.51], [4.59, 4.6, 10.13], [8.01, 3.98, 9.27], [8.63, 9.37, 6.42], [6.35, 9.66, 9.3], [3.69, 6.08, 1.93], [10.41, 4.19, 7.17], [5.77, 0.04, 5.02], [1.6, 5.47, 9.31], [10.26, 3.56, 4.11], [3.56, 8.04, 9.49], [9.49, 7.16, 8.35], [9.93, 4.6, 1.09], [7.99, 7.56, 1.05]], "W": [[2.6, 10.86, 4.11], [3.23, 6.58, 4.96], [0.83, 0.62, 9.73]], "Zn": [[7.08, 10.61, 1.89], [10.35, 0.64, 2.46], [1.22, 8.76, 6.77], [8.37, 1.21, 10.77], [0.1, 1.11, 5.88], [7.09, 4.25, 5.14], [2.48, 3.39, 6.51], [8.74, 1.19, 7.86]], "Zr": [[7.01, 4.27, 1.78], [0.21, 7.22, 3.48], [4.66, 1.26, 10.43], [2.99, 9.72, 1.29], [6.13, 6.38, 7.32]]}}, "density": {"method": "The volume that VASP's r²SCAN+rVV10 gave after the learned potential's quench.", "known_error": "It was 4% from the measured density (root mean square) in 45 oxide glasses and dense films.", "g_per_cm3": 6.25}, "thermal_conductivity": {"method": "Calculated by the harmonic theory of Allen and Feldman, in r²SCAN+rVV10 without spin, by our plane-wave PAW DFT code. That relaxed the cell's atoms again at its volume, to 0.003 eV/Å, and found its force constants by perturbation theory, at 500 eV and Γ. They were interpolated to 4×4×4 wavevectors, with the long-ranged forces of the Born charges. A mode's diffusivity sums its couplings to the others by the heat flux, and we gave that sum's delta function a Gaussian's standard deviation of 1.1 meV, which is four spacings of the lower half of the modes. The modes have Bose–Einstein statistics, and the structure is frozen at every temperature. Anharmonicity, the long free paths of sound waves, any electrons' heat and a film's interfaces are left out.", "known_error": "It usually reads low, and it failed its check on films. For about 55 bulk oxide glasses at room temperature, it gave a median 0.8 of the measured value, and 0.65 to 1.1 for eight in ten. About a quarter of those were measured as diffusivities, which we multiplied by our own heat capacities. For 19 oxide and nitride films the median was 0.8 too, but that range was 0.5 to 1.6, and it predicted the changes between one laboratory's films no better than assuming none. In–Zn and In–Ga–Zn oxides read 0.45 to 0.75, and no oxide of Hf or Zr could be checked. Other temperatures are nearly unchecked, and the cold values can be much lower still, as Si₃N₄'s was at 100 K.", "at_300_k_w_per_m_k": 0.754, "along_x_y_and_z_at_300_k_w_per_m_k": [0.725, 0.763, 0.772], "by_temperature_w_per_m_k": {"100 K": 0.416, "150 K": 0.551, "200 K": 0.644, "250 K": 0.708, "300 K": 0.754, "400 K": 0.809, "500 K": 0.84, "600 K": 0.859}}, "dielectric_response": {"method": "Perturbation theory in r²SCAN+rVV10 by our DFT code, on a shifted 2×2×2 mesh, with the ions' part from the harmonic modes at Γ. One soft mode can dominate that part in a cell.", "known_error": "These weren't themselves checked against measurements. In 356 oxide cells both constants were a median 2% above those of a method in VASP, whose static constant erred by about 25% against measured oxides. That one was 1.6 to 1.8 times too high for five of nine films with much La or Zr, and only 0.4 to 0.6 of the four highest measured constants, those of Nb₂O₅, SrTa₂O₆, LaLuO₃ and a bismuth borate.", "electronic_dielectric_constant": 4.26, "static_dielectric_constant": 15.1, "mean_born_charges_e": {"O": -2.11, "Sn": 4.07, "W": 5.26, "Zn": 2.31, "Zr": 5.14}}, "run_times": ["r²SCAN+rVV10 relaxation, perturbation theory with a field and Allen–Feldman sums in our DFT code (100 atoms): 599 s on 16 vCPUs (AMD EPYC)."]}